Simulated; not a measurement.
{"formula": "Nb9PdAs7", "space_group": "P-6", "property": "surface energy and work function", "of": {"face": "(1 1 -2 0)", "terminations": ["As (out of 3 As), with 2 Nb at 0.72 Å and Nb2As3 at 1.09 Å beneath it as cut", "Nb, with 2 As (out of 3 As) at 0.36 Å, Nb at 0.71 Å, 2 Nb at 1.06 Å and As at 1.38 Å beneath it as cut"]}, "method": {"name": "r²SCAN on a slab", "program": "dft", "known_error": "In our r²SCAN tests, work functions were 0.2 eV too low on average and up to 0.7 (37 faces of 16 crystals), and five elements' mean surface energies within 21% of measurement; compounds' are untested."}, "notes": ["The surface stress is rough: in our test on one face of a metal, it went from 0.8 to 1.9 N/m with the mesh and the thickness.", "The cut isn't flat, but goes round some atoms.", "The cut breaks 18.4 Nb–As (2.61 to 2.83 Å), 16.4 Nb–Nb (3.09 to 3.43 Å), 4.8 Nb–Pd (2.96 to 3.17 Å) and 2.9 Pd–As (2.53 to 2.76 Å) bonds per nm², for the two new faces together.", "The slab's two sides differ, so its energy and stress are their means, and any pair of numbers is in the order of the terminations.", "The slab is bare and stoichiometric. A learned potential (PET-OMat) chose its cut and starting positions, from which r²SCAN relaxed it, with its middle held. A reconstruction may have been missed, and no other thickness was tried."], "values": {"mean_surface_energy_J_per_m2": 1.8, "work_function_eV": [4.09, 4.32], "mean_tensile_surface_stress_averaged_over_directions_N_per_m": 0.3, "outer_atoms_move_out_from_slab_middle_A": [{"As": -0.17}, {"Nb": -0.55}]}, "structure": {"cell": {"a": 16.726, "c": 3.569}, "sites": [["Nb", "3j", 0.018, 0.4681, 0], ["Nb", "3j", 0.2064, 0.6707, 0], ["Nb", "3j", 0.3624, 0.34, 0], ["Nb", "3j", 0.4056, 0.1601, 0], ["Nb", "3j", 0.5782, 0.3786, 0], ["Nb", "3k", 0.0084, 0.3124, 0.5], ["Nb", "3k", 0.046, 0.1335, 0.5], ["Nb", "3k", 0.1312, 0.7787, 0.5], ["Nb", "3k", 0.2612, 0.1716, 0.5], ["Pd", "3k", 0.18, 0.5181, 0.5], ["As", "1a", 0, 0, 0], ["As", "1d", "1/3", "2/3", 0.5], ["As", "1f", "2/3", "1/3", 0.5], ["As", "3j", 0.0433, 0.8232, 0], ["As", "3j", 0.1396, 0.4005, 0], ["As", "3j", 0.2188, 0.0396, 0], ["As", "3k", 0.0706, 0.5986, 0.5], ["As", "3k", 0.4471, 0.2918, 0.5], ["As", "3k", 0.4902, 0.1122, 0.5]], "relaxed_in": "r²SCAN", "starting_structure": "a measured one from the Crystallography Open Database", "slab": {"atoms": 102, "thickness_A": 16.7, "surface_cell": {"a": 3.57, "b": 28.97, "gamma": 90.0}}}, "ground_state": {"method": "r²SCAN", "program": "dft", "energy_above_hull_meV_per_atom": 36, "magnetic_order": "none"}, "notes_on_the_results": {"notes": ["Another cut of this face gives 1.79 J/m², as the mean of its two sides."]}, "run_times": {"this_property": ["The learned potential PET-OMat, first guess at the structure, which DFT may not use (51 atoms): 12 s on 4 vCPUs (AMD EPYC).", "The learned potential PET-OMat, screening and relaxations of candidate slabs, 3 runs (at most 112 atoms): from 2.1 min (1 face) to 5.6 min (4 faces) on 16 vCPUs (AMD EPYC), summing to 9.8 min.", "r²SCAN relaxation in a fixed cell, 6 runs (cell with vacuum): from 2.4 min (51 atoms, 33 k-points, 7 steps) to 7.8 min (102 atoms, 22 k-points, 7 steps) on 16 vCPUs (AMD EPYC), summing to 34 min.", "r²SCAN single point, 9 runs: from 1.7 min (51 atoms, 64 k-points, cell with vacuum) to 9.9 min (102 atoms, 32 k-points, cell with vacuum) on 16 vCPUs, summing to 48 min.", "Together these used 24 vCPU-hours.", "These runs were for 6 cuts of its faces together."]}}